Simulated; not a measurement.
{"formula": "Ca(OH)2", "space_group": "P-3m1", "property": "refractive index and optical absorption", "method": {"name": "r²SCAN+rVV10 by independent particles, moved to HSE06's gap, without excitons, local fields, phonons or spin–orbit coupling", "program": "dft", "known_error": "In our tests on 54 crystals with direct gaps over 1.2 eV, it missed the refractive index measured below the gap by 3% on average, while Abbe numbers were about a quarter too high, and absorption near the edge was often only half the measured."}, "notes": ["Local fields would lower the index and the absorption most for light polarised perpendicular to its layers. In our tests on four layered semiconductors, that index less the one within the layers was 0.2 to 0.6 too high, so a large birefringence may be half the real one, and a small one many times too small or of the wrong sign.", "The onsets share the error of HSE06's gap. In our tests on 19 crystals other than halides to which it gave over 6 eV, HSE06 missed the measured gap, mostly an edge of absorption, by 0.65 eV on average, and was usually too narrow.", "The remaining notes are on the crystal's structure and ground state.", "The gap in r²SCAN+rVV10 is typically 20 to 30% too narrow, by our tests."], "values": {"refractive_index_at_long_wavelengths": 1.59, "electronic_permittivity": 2.51, "refractive_index_at_589_nm": 1.6, "refractive_index_at_589_nm_by_polarisation": {"across c": 1.61, "along c": 1.59}, "birefringence_at_long_wavelengths": 0.015, "birefringence_at_589_nm": 0.021, "abbe_number": 59, "onset_of_direct_absorption_at_1_per_μm_eV": 6.14, "onset_above_band_gap_eV": 0.01, "onset_of_direct_absorption_at_10_per_μm_eV": 7.03, "direct_absorption_at_589_nm_per_μm": 0, "efficiency_of_an_ideal_solar_cell_0.5_μm_thick_by_direct_absorption_percent": 0.0}, "measured": ["The measured refractive index is 1.547, for visible light polarised along c (quoted by Fleischer et al., U.S. Geological Survey Bulletin 1627, 1984).", "The measured refractive index is 1.574, for visible light polarised in the basal plane (quoted by Fleischer et al., U.S. Geological Survey Bulletin 1627, 1984).", "An index that is measured with visible or near-infrared light lies above its long-wavelength limit, and the more so the nearer the light is to the gap.", "Measured: refractive index 1.574 (at 589 nm).", "Measured: refractive index 1.574 (trigonal, single crystal, at 589 nm, in the basal plane).", "Measured: refractive index 1.547 (trigonal, single crystal, at 589 nm, along c).", "Measured: refractive index 1.574 (hexagonal, at 589 nm, in the basal plane, 298 K).", "Measured: refractive index 1.545 (hexagonal, at 589 nm, along c, 298 K).", "Measured: refractive index 1.574 (at 589 nm, in the basal plane).", "Measured: refractive index 1.545 (single crystal, at 589 nm, along c).", "Measured: size of the birefringence 0.029 (portlandite, optically negative)."], "structure": {"cell": {"a": 3.568, "c": 4.761}, "sites": [["Ca", "1a", 0, 0, 0], ["O", "2d", "1/3", "2/3", 0.2403], ["H", "2d", "1/3", "2/3", 0.4426]], "relaxed_in": "r²SCAN+rVV10", "starting_structure": "a measured one from the Crystallography Open Database"}, "ground_state": {"method": "r²SCAN+rVV10", "program": "dft", "energy_above_hull_meV_per_atom": 0, "magnetic_order": "none"}, "notes_on_the_results": {"notes": ["Every transition is moved up by 1.22 eV, which makes the least direct gap 6.13 eV, as in HSE06. That is also its band gap.", "The transition across r²SCAN+rVV10's least direct gap, at Γ, is allowed: its Kane energy 2|p|²/m is 4.67 eV, as a mean over polarisations (7.0 across c and 0.00 along c). That is summed over the 2 transitions within about 0.03 eV of the lowest.", "Some polarisation reaches 1 per μm at 6.13 eV, and at 7.22 eV all of them do, a spread of 1.09 eV. By axis, it is first reached at 6.13 eV across c and 7.22 eV along c.", "Up to 13 eV, the mean ε₂, smoothed, has a peak of 2.7 at 10.0 eV."]}, "run_times": {"this_property": ["HSE06 single point with band energies (5 atoms, 108 k-points, bands at 1 k-point): 7 s on 16 vCPUs (AMD EPYC).", "r²SCAN+rVV10 single point with independent-particle optics, 2 runs (5 atoms, 384 k-points): 5 s (1 k-point for the optics, 15 empty bands) and 27 s (19 empty bands) on 4 vCPUs (AMD EPYC).", "Together these used 4.0 vCPU-minutes."]}}